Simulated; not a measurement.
{"material": "amorphous SiO₂/largely crystalline HfO₂ with an oxide layer of 75% Be and 25% Ti", "family": "dipole layers between amorphous silica and largely crystalline hafnia", "design": {"dopant": "Ti", "codopant": "Be", "share": 75}, "added_cations_1e14_per_cm2": {"Be": 5.44, "Ti": 1.81}, "method": "Learned potentials made this structure. NEP89 quenched the two films, and PET-MAD relaxed them, and then, with every mass set to 25 u, melted the middle of the stack at 5000 K, held it at 3200 K for 4.5 ps, cooled it to 1400 K in 9 ps and then to 100 K, and relaxed it. r²SCAN at 500 eV (PAW, Γ point, dipole correction) then relaxed it for up to 12 steps, towards 0.12 eV/Å. Atoms tagged 0 stayed where the potentials put them, and those tagged 2 moved as one body. The undoped stacks' and crystalline oxides' values were calculated beforehand in the DFT code, with the same PAW files. A threshold shift is the vacuum step of a blank, which is the same stack with a layer of HfO₂, less this stack's.", "check_against_measurements": "This method missed its check: for six elements, differences between mean shifts were 0.32 V off, where 0.25 was allowed and predicting no change gives 0.44. That supports a large change's direction, and not its size. The other quantities are unchecked. No measured shift was compared for Be. Measured with Ti alone, in other stacks: about +0.25 V for 1 nm of its oxide (Maeng et al., Applied Physics Letters 96, 082905, 2010).", "limits": "There is no silicon channel, gate metal or fixed charge, and the layer was put at the interface by hand. The potentials have no explicit long-range electrostatics. PET-MAD's energies favour large dipoles more than r²SCAN's do, so it probably exaggerates differences between layers. The slab's free faces can set its gap. The melt's height is fixed by an assumed volume for each oxide, which the added thickness mostly repeats.", "note": "This is one small glass. Its step scatters from glass to glass by 0.6 to 1.2 V, depending on the layer, so only the mean of many is a prediction. A state's shares are as the DFT code divides it among the atoms, and another division would give other shares.", "zero_of_the_shifts": "The blank only adds HfO₂ to HfO₂, which should shift nothing, yet its vacuum step lies 0.26 ± 0.05 V from that of the stack with no layer, for an unknown cause. So the zero of these shifts is unsure by about that much, and those from the blank were mostly more negative than the measured ones.", "threshold_shift_of_all_cells_V": {"mean": 0.125, "standard_error": 0.074, "cells": 128, "mean_from_the_stack_with_no_layer": 0.389}, "r2SCAN": {"vacuum_step_hafnia_less_silica_eV": -1.786, "slab_gap_eV": 3.222, "highest_filled_state_shares": {"O": 0.94, "Si": 0.03, "Hf": 0.01, "Be": 0.02, "Ti": 0.0}, "lowest_empty_state_shares": {"O": 0.2, "Si": 0.01, "Hf": 0.03, "Be": 0.0, "Ti": 0.76}, "threshold_shift_V": 1.012, "largest_force_left_eV_per_angstrom": 2.652, "dopants": {"Be": {"effective_coordination_number": 3.26, "oxygen_bond_angstrom": 1.581, "share_of_its_oxygens_on_Si": 0.62, "share_of_its_oxygens_on_Hf": 0.38}, "Ti": {"effective_coordination_number": 5.18, "oxygen_bond_angstrom": 1.923, "share_of_its_oxygens_on_Si": 0.18, "share_of_its_oxygens_on_Hf": 0.82}}, "Si_O_Si_bridges": 41, "oxygens_on_one_Si": 14, "O_O_bonds": 0}, "structure_from_the_learned_potentials": {"cell_angstrom": [10.5, 10.5, 28.0], "elements": "O O O O O O Si O O O O Si O Si O O O O O O Si Si O O O Si O O Si Si O O Si O O O Si Si O O O Si O Si O Si O O O O O Si Si Si O O Si Si O Si O Si O Si O O O Si O O O Si O O O Hf O O O Hf Hf Hf O O O Hf Hf O O O O O O O O O O O Hf O O Hf O Hf O Hf O O Hf Hf O O Hf O O Hf Hf Hf O O O O O Hf Hf Hf O O O O O O Hf O O O Hf Hf O O Hf Hf O O O O O O O Be Be Be O O O Ti O Ti Be Be O Be", "tags": "100011010110110101000100011010111101001101001011100110001101101100100010121122221211212212122221111112212112212121122112222121111212211211122212111111111111111111", "positions_angstrom": [[0.386, 5.089, 12.778], [0.661, 9.747, 8.239], [6.392, 0.08, 5.974], [7.056, 6.276, 7.864], [9.341, 1.103, 11.75], [6.651, 4.354, 9.728], [3.548, 4.322, 8.486], [1.196, 0.282, 12.962], [1.014, 5.761, 5.616], [2.372, 8.562, 10.149], [7.9, 9.833, 15.474], [2.032, 4.522, 5.915], [4.02, 6.867, 11.601], [6.586, 9.148, 10.034], [0.21, 8.219, 6.121], [8.585, 2.034, 9.484], [8.786, 9.761, 6.964], [3.706, 5.428, 9.605], [6.623, 9.384, 8.389], [3.448, 2.837, 9.133], [7.683, 5.137, 8.795], [3.721, 8.394, 11.085], [4.848, 4.446, 7.517], [6.923, 8.059, 6.039], [3.56, 4.6, 5.263], [10.294, 6.296, 9.684], [5.008, 4.266, 11.682], [0.083, 6.417, 8.028], [1.72, 9.909, 9.466], [8.781, 2.547, 7.989], [7.288, 7.871, 10.696], [2.629, 4.553, 11.843], [5.591, 6.798, 15.192], [3.41, 9.168, 12.491], [0.452, 0.403, 5.861], [0.848, 2.694, 11.642], [10.4, 6.648, 6.418], [6.131, 1.59, 6.542], [0.666, 5.03, 10.187], [9.209, 9.214, 13.068], [1.228, 3.154, 5.466], [1.067, 4.296, 11.623], [7.602, 1.926, 7.101], [0.953, 1.858, 6.427], [10.32, 7.573, 10.779], [5.069, 4.354, 5.91], [8.706, 5.862, 9.868], [4.993, 9.039, 10.365], [7.124, 2.563, 11.602], [2.431, 1.623, 7.037], [10.278, 2.245, 7.481], [0.472, 1.114, 11.797], [8.04, 1.396, 10.876], [3.51, 1.493, 8.229], [5.62, 2.829, 5.59], [5.017, 1.381, 7.695], [9.2, 10.0, 14.494], [6.553, 4.051, 11.33], [8.871, 6.285, 5.931], [3.864, 5.303, 11.214], [0.897, 0.346, 10.441], [7.275, 6.494, 6.273], [7.261, 5.252, 12.145], [9.95, 7.889, 12.402], [2.263, 4.556, 7.527], [8.531, 4.134, 7.857], [7.164, 0.065, 10.639], [10.399, 9.663, 6.794], [6.222, 5.468, 5.518], [3.064, 0.186, 9.038], [0.89, 8.007, 13.202], [7.186, 9.444, 6.853], [2.34, 9.834, 17.186], [3.925, 10.319, 22.724], [2.537, 1.694, 17.208], [9.141, 8.179, 18.666], [9.162, 2.672, 20.723], [7.422, 7.879, 22.679], [7.427, 10.321, 22.727], [5.673, 3.92, 22.307], [5.678, 2.966, 18.71], [7.424, 1.261, 21.202], [0.35, 6.175, 15.232], [7.29, 1.556, 18.992], [3.923, 2.626, 22.674], [0.684, 0.666, 17.061], [3.928, 6.506, 21.201], [9.174, 0.142, 20.913], [1.873, 7.203, 16.914], [3.922, 5.069, 22.732], [0.219, 9.369, 18.418], [2.168, 2.666, 20.722], [0.428, 5.066, 22.737], [9.17, 7.92, 20.721], [5.676, 0.143, 20.91], [0.006, 9.465, 15.485], [8.946, 4.45, 14.235], [3.914, 6.868, 18.831], [2.141, 3.071, 18.606], [9.359, 1.077, 14.284], [9.107, 6.84, 17.185], [5.677, 9.171, 22.299], [5.67, 2.669, 20.719], [3.909, 5.521, 17.261], [7.423, 5.071, 22.736], [9.156, 2.836, 18.584], [7.249, 2.291, 15.705], [0.418, 2.624, 22.677], [9.172, 3.921, 22.311], [5.647, 8.306, 18.556], [5.676, 5.39, 20.917], [4.022, 1.524, 19.171], [7.424, 6.509, 21.207], [3.963, 4.088, 18.818], [0.449, 2.417, 16.094], [2.178, 9.168, 22.299], [0.428, 6.503, 21.204], [7.164, 0.436, 16.965], [7.442, 4.106, 18.785], [2.184, 7.915, 20.715], [7.417, 2.628, 22.679], [3.932, 7.877, 22.672], [9.176, 5.394, 20.924], [2.081, 8.344, 18.589], [3.924, 1.257, 21.199], [0.369, 5.605, 17.291], [0.462, 6.82, 19.05], [7.308, 6.795, 19.035], [0.508, 1.567, 18.978], [0.433, 7.874, 22.671], [5.819, 7.01, 16.915], [2.176, 5.388, 20.914], [9.175, 9.172, 22.304], [9.092, 1.236, 17.234], [7.522, 9.336, 18.383], [0.426, 10.315, 22.73], [7.475, 5.566, 17.306], [9.183, 2.757, 15.255], [5.334, 1.755, 17.038], [2.172, 0.14, 20.911], [0.423, 1.256, 21.204], [2.174, 3.92, 22.307], [5.382, 9.792, 17.117], [5.677, 7.918, 20.715], [3.897, 9.386, 19.035], [9.097, 4.248, 16.93], [8.832, 6.779, 12.769], [2.649, 8.819, 14.696], [7.002, 5.995, 14.965], [3.973, 8.631, 13.877], [7.848, 6.623, 11.432], [5.958, 2.898, 16.149], [0.325, 4.092, 18.775], [4.243, 5.893, 15.326], [5.294, 8.089, 14.332], [1.169, 7.955, 15.178], [2.167, 4.59, 17.121], [3.877, 0.325, 17.72], [10.255, 5.305, 14.071], [7.934, 5.557, 13.625], [5.714, 4.269, 16.912], [1.933, 9.446, 13.14]]}, "structure_after_r2SCAN": {"cell_angstrom": [10.5, 10.5, 28.0], "elements": "O O O O O O Si O O O O Si O Si O O O O O O Si Si O O O Si O O Si Si O O Si O O O Si Si O O O Si O Si O Si O O O O O Si Si Si O O Si Si O Si O Si O Si O O O Si O O O Si O O O Hf O O O Hf Hf Hf O O O Hf Hf O O O O O O O O O O O Hf O O Hf O Hf O Hf O O Hf Hf O O Hf O O Hf Hf Hf O O O O O Hf Hf Hf O O O O O O Hf O O O Hf Hf O O Hf Hf O O O O O O O Be Be Be O O O Ti O Ti Be Be O Be", "tags": "100011010110110101000100011010111101001101001011100110001101101100100010121122221211212212122221111112212112212121122112222121111212211211122212111111111111111111", "positions_angstrom": [[0.186, 4.57, 12.864], [0.661, 9.747, 8.239], [6.392, 0.08, 5.974], [7.056, 6.276, 7.864], [9.381, 1.333, 11.791], [6.587, 4.358, 9.662], [3.548, 4.322, 8.486], [1.192, 0.506, 13.015], [1.014, 5.761, 5.616], [2.435, 8.468, 9.976], [7.53, 10.023, 15.047], [2.032, 4.522, 5.915], [4.044, 6.928, 11.572], [6.622, 9.233, 10.03], [0.21, 8.219, 6.121], [8.606, 2.081, 9.496], [8.786, 9.761, 6.964], [3.603, 5.414, 9.637], [6.623, 9.384, 8.389], [3.448, 2.837, 9.133], [7.683, 5.137, 8.795], [3.727, 8.437, 11.002], [4.848, 4.446, 7.517], [6.923, 8.059, 6.039], [3.56, 4.6, 5.263], [10.271, 6.341, 9.644], [4.881, 4.257, 11.646], [0.083, 6.417, 8.028], [1.734, 9.859, 9.439], [8.781, 2.547, 7.989], [7.374, 7.967, 10.647], [2.488, 4.752, 11.965], [5.119, 6.953, 14.89], [3.267, 9.322, 12.294], [0.452, 0.403, 5.861], [1.039, 2.678, 11.356], [10.4, 6.648, 6.418], [6.131, 1.59, 6.542], [0.603, 5.126, 10.289], [9.04, 9.36, 12.789], [1.228, 3.154, 5.466], [1.015, 4.25, 11.638], [7.602, 1.926, 7.101], [0.953, 1.858, 6.427], [10.264, 7.756, 10.512], [5.069, 4.354, 5.91], [8.684, 5.863, 9.871], [5.036, 9.106, 10.382], [7.105, 2.676, 11.598], [2.431, 1.623, 7.037], [10.278, 2.245, 7.481], [0.52, 1.199, 11.733], [8.053, 1.502, 10.893], [3.51, 1.493, 8.229], [5.62, 2.829, 5.59], [5.017, 1.381, 7.695], [8.955, 10.059, 14.275], [6.432, 4.114, 11.254], [8.871, 6.285, 5.931], [3.75, 5.366, 11.25], [0.882, 0.144, 10.544], [7.275, 6.494, 6.273], [7.043, 5.435, 11.99], [9.857, 8.086, 12.108], [2.263, 4.556, 7.527], [8.531, 4.134, 7.857], [7.187, 0.159, 10.664], [10.399, 9.663, 6.794], [6.222, 5.468, 5.518], [3.064, 0.186, 9.038], [0.784, 8.223, 12.889], [7.186, 9.444, 6.853], [1.811, 9.979, 16.805], [3.38, 10.529, 22.289], [1.992, 1.81, 16.677], [8.626, 8.354, 18.232], [8.616, 2.882, 20.287], [6.876, 8.089, 22.243], [6.882, 10.532, 22.291], [5.127, 4.13, 21.871], [5.148, 3.131, 18.25], [6.878, 1.471, 20.766], [-0.034, 6.348, 14.825], [6.707, 1.71, 18.545], [3.377, 2.836, 22.238], [0.126, 0.775, 16.612], [3.382, 6.716, 20.765], [8.629, 0.352, 20.477], [1.523, 7.282, 16.585], [3.376, 5.279, 22.297], [-0.307, 9.561, 18.005], [1.622, 2.876, 20.286], [-0.118, 5.276, 22.301], [8.624, 8.13, 20.286], [5.131, 0.353, 20.474], [-0.371, 9.328, 15.238], [8.502, 4.648, 13.936], [3.392, 7.038, 18.467], [1.545, 3.204, 18.086], [9.466, 1.102, 14.457], [8.583, 7.001, 16.768], [5.131, 9.381, 21.863], [5.125, 2.879, 20.283], [3.326, 5.708, 16.866], [6.877, 5.281, 22.301], [8.713, 2.991, 18.148], [6.883, 2.489, 15.27], [-0.128, 2.834, 22.242], [8.626, 4.131, 21.876], [5.12, 8.505, 18.16], [5.13, 5.6, 20.481], [3.467, 1.703, 18.696], [6.879, 6.719, 20.771], [3.404, 4.241, 18.324], [-0.17, 2.804, 16.248], [1.633, 9.378, 21.864], [-0.117, 6.713, 20.769], [6.67, 0.595, 16.555], [6.904, 4.269, 18.411], [1.638, 8.125, 20.279], [6.871, 2.838, 22.244], [3.386, 8.087, 22.237], [8.63, 5.604, 20.489], [1.579, 8.535, 18.209], [3.379, 1.467, 20.764], [-0.172, 5.756, 16.918], [-0.071, 7.03, 18.615], [6.796, 7.001, 18.639], [0.007, 1.72, 18.604], [-0.113, 8.084, 22.236], [5.266, 7.147, 16.584], [1.63, 5.598, 20.479], [8.63, 9.382, 21.869], [8.573, 1.278, 16.949], [7.001, 9.5, 17.931], [-0.12, 10.525, 22.294], [6.936, 5.722, 16.974], [8.821, 2.988, 14.944], [4.878, 1.917, 16.543], [1.627, 0.35, 20.475], [-0.122, 1.466, 20.768], [1.628, 4.13, 21.871], [4.866, 9.951, 16.691], [5.132, 8.129, 20.279], [3.382, 9.574, 18.619], [8.54, 4.449, 16.542], [8.986, 6.784, 12.486], [2.435, 8.946, 14.495], [6.502, 6.09, 14.719], [3.755, 8.859, 13.702], [7.852, 6.657, 11.299], [5.529, 3.058, 15.695], [-0.206, 4.333, 18.449], [3.744, 6.1, 14.912], [5.069, 8.296, 14.084], [0.92, 7.991, 14.858], [1.607, 4.748, 16.668], [3.349, 0.499, 17.26], [9.773, 5.561, 13.549], [7.362, 5.553, 13.532], [5.24, 4.412, 16.471], [1.813, 9.595, 13.001]]}, "run_times": ["melt and quench of 2 cells with the learned potential PET-MAD, 64 runs (162 atoms): 3,351 to 7,059 s each on 4 vCPUs (AMD EPYC).", "r²SCAN relaxation, 128 runs (162 atoms): 124 to 1,234 s each on 16 vCPUs (AMD EPYC, Intel Xeon).", "HSE06 single point, 4 runs (162 atoms): 381 to 1,154 s each on 16 vCPUs (AMD EPYC, Intel Xeon)."]}